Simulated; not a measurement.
{"material": "Fm-3m Rh(110) on Pm-3n V₃Si(110)", "family": "joints between two conductors", "design": {"substrate": "V3Si", "film": "Rh", "fit": 1}, "method": "One abrupt interface between two stoichiometric slabs in vacuum, at 0 K, with the film strained to the substrate. Indices are on the axes of each space group's standard setting. Each crystal was relaxed beforehand in r²SCAN+rVV10 in VASP. The learned potential PET-MAD ranked its faces and endings, and with D3 chose the arrangement, and but for magnetic metals and some other magnets set the film's thinning and inner displacements and each slab's far face, which DFT holds as they are. r²SCAN+rVV10 in our DFT code (PAW, 480 eV, dipole correction) relaxed up to 6 Å on each side of the interface, and the same atoms of each slab alone, for up to three pairs of endings. The values are those of the pair with the highest work of separation less the cost of its two cuts, which is the potential's less what the bare slabs gain in DFT.", "check_against_measurements": {"summary": "The works were compared with published values for 30 pairs. The 6 pairs of solid elements, whose values rest on estimated surface energies, were 0.27 J/m² off (root mean square), but the 24 of a metal on a carbide, nitride or boride, mostly measured as liquid drops and then raised by 28% (the median by which the solid metals' calculated surface energies exceed their liquids' measured surface tensions), were 1.3 J/m² too high on average, and their differences hardly beat predicting none (1.15 against 1.26 J/m²). The work functions of 41 faces, nearly all of elements, were 0.31 eV off, and 0.11 eV too low on average. Works between other compounds, and the distance, are unchecked. About a fifth of the library was added after this comparison: most of its magnets, ordered alloys and semimetals, every crystal of over 24 atoms, and those with Pr, Nd or a noble gas.", "properties": {"work of separation": {"bar": "missed, with an error in a change of 1.18 J/m², against a bar of 0.45 and 1.44 for predicting no change", "least_change_taken_as_resolved": "1.45 J/m²"}, "contact potential": {"bar": "missed, with an error in a change of 0.41 eV, against a bar of 0.30 and 0.82 for predicting no change", "least_change_taken_as_resolved": "0.45 eV"}}}, "warnings": ["Nothing tests whether the two crystals would react, or whether this interface could be grown. Other faces, endings or oxygen contents can give very different values."], "substrate": {"formula": "V3Si", "space_group": "Pm-3n", "lattice_lengths_A": [4.673, 4.673, 4.673], "face": "(110)", "cells_in_the_ending": 1, "outer_planes_before_relaxing": "V₂, V₂ at 0.8 Å, V₂ at 1.7 Å, Si₂ at 2.5 Å", "bare_work_function_eV": 3.88}, "film": {"formula": "Rh", "space_group": "Fm-3m", "lattice_lengths_A": [3.795, 3.795, 3.795], "face": "(110)", "cells_in_the_ending": 1, "outer_planes_before_relaxing": "Rh, Rh at 1.3 Å, Rh at 2.7 Å", "note": "The lattice lengths are the unstrained crystal's, and the bare levels the strained film's.", "bare_work_function_eV": 4.53}, "fit": "3 cells of Rh(110) on 1 of V₃Si(110), with [1-1-2] along [001], in 30.9 Å² and 59 atoms; the film is strained by +0.6% and +0.6% in the plane and −0.1% along its normal", "values": {"work_of_separation_J_per_m2": 6.85, "shortest_distance_across_A": 2.31, "contact_potential_eV": 0.65}, "standard_errors": {}, "definitions": {"work_of_separation_J_per_m2": "The energy to part the interface into two relaxed slabs, with the film still strained.", "shortest_distance_across_A": "The shortest distance between an atom of the substrate and one of the film.", "contact_potential_eV": "The film's work function less the substrate's, on the bare faces that join."}, "search": ["the learned potential PET-MAD, with D3's dispersion, relaxed 30 placings of 3 pairs of endings, and has a work of separation of 7.24 J/m² for this one", "V₃Si ends, before relaxing and in one cell of its face, in V₂, V₂ at 0.8 Å, V₂ at 1.7 Å, Si₂ at 2.5 Å"], "other_endings": ["in the same DFT with V₃Si ending in Si, V₂ at 0.8 Å, V₂ at 1.7 Å, V₂ at 2.5 Å, which ranks 0.94 J/m² behind: contact potential −0.18 eV and work of separation 5.92 J/m² (its joined cell's furthest atom, of Si, moved 1.61 Å; less sure, for a rearranged joined cell)", "in the same DFT with V₃Si ending in Si₂, V₂ at 0.8 Å, V₂ at 1.7 Å, V₂ at 2.5 Å, which ranks 1.10 J/m² behind: contact potential −0.42 eV and work of separation 5.76 J/m² (its joined cell's furthest atom, of Rh, moved 0.39 Å)"], "bonding": "shortest distance across 2.31 Å (Rh–V, the film's atom first); contacts within 1.17 times their covalent radii and 0.7 Å of both atoms' shortest: Rh–V 58.3 per nm² at 2.31–3.18 Å", "structure": {"cell_A": [[4.673, 0.0, 0.0], [0.0, 6.609, 0.0], [0.0, 0.0, 38.4]], "symbols": "Si Si V V V V V V Si Si V V V V V V Si Si V V V V V V Si Si V V V V V V Rh Rh Rh Rh Rh Rh Rh Rh Rh Rh Rh Rh Rh Rh Rh Rh Rh Rh Rh Rh Rh Rh Rh Rh Rh Rh Rh", "substrate_atoms": 32, "positions_from_the_learned_potential_A": [[0.0, 6.54, 7.3], [2.34, 3.37, 7.3], [2.34, 5.86, 7.85], [0.0, 4.04, 7.85], [1.17, 1.65, 8.76], [3.51, 1.65, 8.76], [2.34, 4.22, 9.6], [4.67, 5.69, 9.6], [4.67, 3.29, 10.37], [2.33, 0.01, 10.37], [2.34, 2.47, 11.2], [4.67, 0.83, 11.19], [1.17, 4.96, 12.03], [3.51, 4.96, 12.03], [2.34, 0.83, 12.84], [0.0, 2.48, 12.84], [0.0, 0.0, 13.67], [2.34, 3.3, 13.67], [2.34, 5.79, 14.47], [4.67, 4.14, 14.47], [1.17, 1.65, 15.3], [3.51, 1.66, 15.3], [2.32, 4.11, 16.12], [0.02, 5.81, 16.14], [0.01, 3.3, 16.9], [2.34, 0.02, 16.92], [2.33, 2.42, 17.82], [0.04, 0.92, 17.78], [1.12, 5.08, 18.69], [3.44, 4.88, 18.35], [2.76, 0.57, 19.39], [4.55, 2.77, 19.39], [2.2, 2.94, 31.1], [4.54, 2.94, 29.91], [3.76, 5.15, 28.55], [4.54, 2.94, 27.19], [2.2, 2.94, 25.89], [4.54, 2.94, 24.58], [2.2, 2.94, 23.18], [4.55, 2.92, 21.89], [2.19, 3.04, 20.3], [3.76, 5.14, 31.1], [1.42, 5.14, 29.91], [0.64, 0.74, 28.55], [1.42, 5.14, 27.19], [3.76, 5.14, 25.89], [1.43, 5.15, 24.54], [3.76, 5.14, 23.24], [1.44, 5.13, 21.85], [3.82, 5.15, 20.6], [0.64, 0.73, 31.1], [2.98, 0.74, 29.91], [2.2, 2.94, 28.55], [2.98, 0.74, 27.19], [0.64, 0.74, 25.89], [2.97, 0.74, 24.58], [0.63, 0.73, 23.19], [2.95, 0.78, 21.88], [0.6, 0.68, 20.42]], "relaxed_positions_A": [[0.0, 6.54, 7.3], [2.34, 3.37, 7.3], [2.34, 5.86, 7.85], [0.0, 4.04, 7.85], [1.17, 1.65, 8.76], [3.51, 1.65, 8.76], [2.34, 4.22, 9.6], [4.67, 5.69, 9.6], [4.67, 3.29, 10.37], [2.33, 0.01, 10.37], [2.34, 2.47, 11.2], [4.67, 0.83, 11.19], [1.17, 4.96, 12.03], [3.51, 4.96, 12.03], [2.34, 0.83, 12.84], [0.0, 2.48, 12.84], [0.0, 0.0, 13.67], [2.34, 3.3, 13.67], [2.33, 5.79, 14.48], [4.67, 4.14, 14.47], [1.16, 1.66, 15.31], [3.51, 1.65, 15.3], [2.33, 4.14, 16.15], [0.01, 5.8, 16.16], [0.02, 3.3, 16.91], [2.34, 0.03, 16.92], [2.34, 2.44, 17.81], [0.04, 0.9, 17.78], [1.11, 5.09, 18.73], [3.41, 4.89, 18.39], [2.74, 0.58, 19.42], [4.59, 2.75, 19.43], [2.19, 2.91, 31.16], [4.53, 2.91, 29.96], [3.75, 5.11, 28.61], [4.53, 2.91, 27.24], [2.19, 2.91, 25.95], [4.53, 2.91, 24.64], [2.2, 2.91, 23.25], [4.55, 2.92, 21.94], [2.21, 2.98, 20.37], [3.75, 5.11, 31.16], [1.41, 5.11, 29.96], [0.64, 0.71, 28.61], [1.41, 5.11, 27.24], [3.75, 5.11, 25.95], [1.42, 5.12, 24.6], [3.76, 5.11, 23.29], [1.42, 5.1, 21.9], [3.81, 5.12, 20.65], [0.64, 0.7, 31.16], [2.97, 0.71, 29.96], [2.19, 2.91, 28.61], [2.97, 0.71, 27.24], [0.63, 0.71, 25.95], [2.97, 0.71, 24.63], [0.61, 0.72, 23.25], [2.94, 0.73, 21.93], [0.58, 0.67, 20.49]], "largest_force_eV_per_A": 0.036}, "run_times": ["structure search with the learned potential PET-MAD and D3 (59 atoms): 129 s on 16 vCPUs (AMD EPYC).", "r²SCAN+rVV10 relaxation of a slab in our DFT code, 7 runs (27 to 59 atoms): 30 to 325 s each on 16 vCPUs (AMD EPYC, Intel Xeon).", "r²SCAN+rVV10 single point of a slab in our DFT code, 7 runs (27 to 59 atoms): 46 to 240 s each on 16 vCPUs (AMD EPYC, Intel Xeon)."]}